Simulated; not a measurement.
{"material": "ZnO with Na on 4.17% of the cation sites and Al on 4.17% of the cation sites, stress-free", "series": ["ZnO with 2 Na on cation sites and 2 X on cation sites, in a cell of 48 formula units, stress-free: the element X changes", "ZnO with n Na on cation sites and n Al on cation sites, in a cell of 48 formula units, stress-free: the number n changes"], "method": "Plane-wave PAW DFT in our DFT code, with static nuclei, in a neutral periodic cell of 48 formula units, Zn44Na2Al2O48. Structures were searched with the learned potential PET-MAD, which also proposed the steps, and relaxed on r²SCAN+rVV10's forces at the k-point (¼, ¼, ¼). Values in r²SCAN, PBEsol and LDA are each relaxed again in that functional, on its own lattice, and HSE06's are single points on the r²SCAN+rVV10 structures. Energies, gaps and charges are taken on four k-points that include Γ, after a search for lower electronic states, which also tries spin in the main method, and in the others if the gap is narrow. A gap is between the last filled and the first empty level there, a defect's included. The smooth cutoff is centred at 570 eV, or 510 eV in HSE06. The cell's size and c/a are free, and it keeps its hexagonal shape. The cations are in one fixed quasi-random arrangement. Coordinations are Hoppe's effective ones, with their weighted bond lengths. The dopants' and vacancies' sites aren't searched again in the reversed state, so it can differ in energy. Uniform reversal is a climbing elastic band on which the columns of atoms along c are held in step. The atoms are otherwise free. A barrier is its top over the starting state. That top wasn't tested for a second unstable direction, so a lower way may lie beside it. The polarisation is half the charge that a reversal moves along c, by Berry phases. Those phases, and the images' and the reversed state's energies, are at (¼, ¼, ¼). The steepest slope is the field along c at which the band's own path would run downhill throughout. Nothing is relaxed in a field, so it only estimates the intrinsic coercive field. Real films switch by nuclei and moving walls, at lower fields. The free path holds no atoms, and its barrier depends on the cell's size. It was searched with PET-MAD, on which its way between the saddles rests. The other methods have only the saddle that is highest in the main one.", "known_errors": ["The checks against measurements give mean differences, for r²SCAN+rVV10 unless another method is named. Our marks were set beforehand. A value's is in brackets, and changes between compositions or stresses have to be within 50% of their size, with 80% going the right way.", "The polarisation, against the remanent one of AlScN, AlBN, AlYN, AlGdN, GaScN and ZnMgO films: 7% off on 15 values (mark 10%); the changes are 37% off; 6 of 6 go the right way. This met our marks.", "The steepest slope of a uniform reversal's energy against its polarisation, in stress-free cells, against alloy films' coercive fields: 4.0 times as large on 9 values (mark 50%). This missed our marks. In clamped AlScN it's 6 times. Films switch by nuclei and moving walls.", "That slope's relative changes, against those of coercive fields: the changes are 39% off; 12 of 14 go the right way. This met our marks.", "Barriers have no measured values. Other dopants weren't checked, nor the effects of vacancies.", "VASP's r²SCAN+rVV10 differs by 1% on 6 barriers (of 228 meV per formula unit on average).", "In undoped crystals, on 24 barriers (of 409 meV per formula unit on average), the differences from the RPA are 3% for r²SCAN+rVV10, 4% for r²SCAN, 8% for PBEsol, 4% for LDA and 2% for HSE06.", "The free path is searched twice, the second time harder, and the lower sound one is kept. ", "Our DFT code warns that the Berry phases' mesh is coarse, but 2×2×4 k-points changed 7 polarisations by 0.2% at most.", "Another quasi-random arrangement of the dopants changed 12 uniform barriers by 4% on average, and 19 meV per formula unit at most."], "starting_state": {"r²SCAN+rVV10": {"a_A": 3.229, "c_A": 5.198, "c_over_a": 1.61, "mean_u": 0.3802, "least_and_most_buckling_of_a_column_A": [0.48, 0.73], "volume_per_cation_site_A3": 23.47, "by_element": {"Zn": {"coordination": 4.0, "bond_A": 1.966, "bader_charge_e": 1.29}, "Na": {"coordination": 4.0, "bond_A": 2.185, "bader_charge_e": 0.85}, "Al": {"coordination": 4.0, "bond_A": 1.787, "bader_charge_e": 2.56}, "O": {"coordination": 3.9, "bond_A": 1.957, "bader_charge_e": -1.32}}}, "gap_eV": {"r²SCAN+rVV10": 1.26, "HSE06": 2.59}}, "uniform_reversal": {"by the layered hexagonal structure": {"motion": "Each buckled layer flattens, and buckles the other way.", "barrier_meV_per_formula_unit": {"r²SCAN+rVV10": 95.5, "r²SCAN": 107.3, "PBEsol": 108.1, "LDA": 107.4, "HSE06": 120.4}, "polarisation_uC_per_cm2": {"r²SCAN+rVV10": 85.1, "r²SCAN": 84.6, "PBEsol": 85.2, "LDA": 87.8}, "steepest_slope_as_a_field_there_and_back_MV_per_cm": {"r²SCAN+rVV10": [17.8, 17.8], "r²SCAN": [19.1, 19.1], "PBEsol": [19.3, 19.3], "LDA": [19.6, 19.4]}, "reversed_state's_energy_meV_per_formula_unit": {"r²SCAN+rVV10": 1.4, "r²SCAN": 1.4, "PBEsol": 1.5, "LDA": 1.5}, "r²SCAN+rVV10": {"anions'_mean_travel_against_the_cations_A": 1.249, "effective_charge_of_an_anion_over_that_travel_e": -2.0, "images": {"charge_switched_uC_per_cm2": [0.0, 6.1, 13.7, 23.9, 38.1, 57.5, 83.1, 111.9, 132.1, 146.6, 156.8, 164.3, 170.2], "energy_meV_per_formula_unit": [0.0, 7.0, 25.6, 51.2, 77.2, 93.1, 95.9, 93.0, 77.5, 52.1, 26.7, 8.2, 1.4], "largest_force_left_eV_per_A": 0.03}}, "top": {"r²SCAN+rVV10": {"a_A": 3.417, "c_A": 4.424, "c_over_a": 1.295, "mean_u": 0.4981, "least_and_most_buckling_of_a_column_A": [0.0, 0.02], "volume_per_cation_site_A3": 22.37, "by_element": {"Zn": {"coordination": 4.4, "bond_A": 2.023, "bader_charge_e": 1.31}, "Na": {"coordination": 4.8, "bond_A": 2.2, "bader_charge_e": 0.85}, "Al": {"coordination": 4.8, "bond_A": 1.871, "bader_charge_e": 2.58}, "O": {"coordination": 4.3, "bond_A": 2.016, "bader_charge_e": -1.34}}}, "gap_eV": {"r²SCAN+rVV10": 1.4, "HSE06": 2.67}}}}, "lowest_free_path_found": {"search": "PET-MAD relaxed 10 paths, towards 1 reversed state. The one that was kept, by its r²SCAN+rVV10 top, began as the route by the layered hexagonal structure, taken by single columns. It has 20 high summits in PET-MAD, of which r²SCAN+rVV10 refined 1.", "barrier_meV_per_formula_unit": {"r²SCAN+rVV10": 58.4, "r²SCAN": 53.5, "PBEsol": 50.6, "LDA": 57.4, "HSE06": 47.5}, "r²SCAN+rVV10": {"barrier_eV_per_cell": 2.8, "barrier_over_the_lowest_uniform_one": 0.61, "columns_at_the_top": {"under a fifth of the way": 7, "on their way": 1, "over four fifths of the way": 16}}, "top": {"r²SCAN+rVV10": {"a_A": 3.25, "c_A": 5.236, "c_over_a": 1.611, "mean_u": 0.5433, "least_and_most_buckling_of_a_column_A": [-0.67, 0.74], "volume_per_cation_site_A3": 23.95, "by_element": {"Zn": {"coordination": 3.9, "bond_A": 1.962, "bader_charge_e": 1.29}, "Na": {"coordination": 3.9, "bond_A": 2.198, "bader_charge_e": 0.86}, "Al": {"coordination": 4.0, "bond_A": 1.792, "bader_charge_e": 2.57}, "O": {"coordination": 3.8, "bond_A": 1.953, "bader_charge_e": -1.32}}}, "gap_eV": {"r²SCAN+rVV10": 1.29, "HSE06": 2.63}}}, "changes": {"from": "ZnO, stress-free", "the barrier to uniform reversal by the layered hexagonal structure, in meV per formula unit": {"r²SCAN+rVV10": -12.1, "r²SCAN": -11.5, "PBEsol": -13.6, "LDA": -17.0, "HSE06": -10.8, "methods_agree_on_the_sign": "yes"}, "the barrier on the lowest free path found, in meV per formula unit": {"r²SCAN+rVV10": -8.5, "r²SCAN": -8.4, "PBEsol": -9.2, "LDA": -9.8, "HSE06": -8.2, "methods_agree_on_the_sign": "yes"}, "the polarisation that reverses by the layered hexagonal structure, in μC/cm²": {"r²SCAN+rVV10": -0.3, "r²SCAN": -0.3, "PBEsol": -0.4, "LDA": -0.5, "methods_agree_on_the_sign": "too close to tell"}}, "r²SCAN+rVV10_structure_at_the_top_by_the_layered_hexagonal_structure": {"cell_A": [[10.252, 0.0, 0.0], [0.0, 11.838, 0.0], [0.0, 0.0, 8.848]], "fractional_positions": {"Zn": "0.0020 0.0001 0.9717; 0.1686 0.2484 0.9717; 0.9993 0.1672 0.2196; 0.1668 0.4167 0.2163; 0.9992 0.0013 0.4695; 0.1655 0.2544 0.4687; 0.0002 0.1676 0.7214; 0.1660 0.4158 0.7226; 0.9990 0.4992 0.9714; 0.1653 0.7513 0.9713; 0.9985 0.6661 0.2204; 0.1683 0.9174 0.2276; 0.9992 0.4979 0.4688; 0.1655 0.7457 0.4693; 0.0006 0.6648 0.7201; 0.1669 0.9169 0.7135; 0.3334 0.0000 0.9712; 0.4990 0.2502 0.9641; 0.3360 0.1667 0.2276; 0.5013 0.4187 0.2199; 0.5008 0.2561 0.4786; 0.3324 0.1633 0.7138; 0.3351 0.4988 0.9648; 0.5009 0.7503 0.9686; 0.3348 0.6663 0.2158; 0.4995 0.9149 0.2277; 0.5005 0.7446 0.4729; 0.3312 0.6680 0.7240; 0.4986 0.9177 0.7138; 0.6649 0.9989 0.9720; 0.8324 0.2487 0.9722; 0.6642 0.1666 0.2203; 0.8299 0.4175 0.2204; 0.6675 0.0002 0.4698; 0.8321 0.2487 0.4692; 0.6674 0.1633 0.7218; 0.8360 0.4149 0.7208; 0.6667 0.5001 0.9608; 0.8347 0.7513 0.9686; 0.8327 0.9166 0.2202; 0.6650 0.5001 0.4807; 0.8343 0.7517 0.4725; 0.6697 0.6718 0.7213; 0.8353 0.9193 0.7211", "Na": "0.3337 0.0011 0.4699; 0.5011 0.4178 0.7243", "Al": "0.3317 0.5014 0.4718; 0.6678 0.6654 0.2199", "O": "0.9990 0.0002 0.2182; 0.1649 0.2515 0.2174; 0.0005 0.1687 0.4696; 0.1751 0.4250 0.4656; 0.0000 0.0014 0.7209; 0.1660 0.2514 0.7209; 0.9998 0.1676 0.9693; 0.1703 0.4197 0.9703; 0.9991 0.4993 0.2191; 0.1673 0.7473 0.2179; 0.9971 0.6641 0.4678; 0.1528 0.9070 0.4689; 0.0008 0.4989 0.7189; 0.1659 0.7486 0.7207; 0.9986 0.6659 0.9705; 0.1649 0.9148 0.9704; 0.3351 0.9985 0.2103; 0.5023 0.2536 0.2202; 0.3327 0.1834 0.4665; 0.4898 0.4286 0.4639; 0.3326 0.9975 0.7307; 0.5009 0.2375 0.7211; 0.3334 0.1682 0.9734; 0.4987 0.4207 0.9808; 0.3314 0.5012 0.2473; 0.5114 0.7404 0.2184; 0.3344 0.6572 0.4650; 0.5135 0.9052 0.4692; 0.3203 0.5071 0.6880; 0.5021 0.7458 0.7209; 0.3343 0.6632 0.9714; 0.5015 0.9129 0.9705; 0.6662 0.9992 0.2183; 0.8322 0.2511 0.2201; 0.6656 0.1671 0.4681; 0.8311 0.4164 0.4665; 0.6681 0.9970 0.7213; 0.8328 0.2501 0.7192; 0.6669 0.1659 0.9718; 0.8322 0.4164 0.9725; 0.6675 0.5121 0.2203; 0.8222 0.7436 0.2194; 0.6692 0.6656 0.4419; 0.8338 0.9161 0.4667; 0.6825 0.5119 0.7201; 0.8338 0.7513 0.7194; 0.6683 0.6668 0.9969; 0.8340 0.9157 0.9724"}}, "run_times": ["one route's r²SCAN+rVV10 relaxations and elastic bands in our DFT code, with starts and steps from PET-MAD (96 atoms): 622 s on 8 vCPUs (AMD EPYC 9755).", "a search for paths with PET-MAD, and its r²SCAN+rVV10 saddles in our DFT code, 2 runs (96 atoms): 2,311 to 4,552 s each on 16 vCPUs (AMD EPYC 9755, Intel Xeon 6975P-C).", "r²SCAN+rVV10 single points in our DFT code, with a search for lower electronic states and Bader charges (96 atoms): 655 s on 8 vCPUs (AMD EPYC 9755).", "the phases, bands and saddle relaxed again in r²SCAN, in our DFT code, with steps from PET-MAD (96 atoms): 465 s on 8 vCPUs (AMD EPYC 9755).", "r²SCAN single points in our DFT code, with a search for lower electronic states (96 atoms): 148 s on 8 vCPUs (AMD EPYC 9755).", "the phases, bands and saddle relaxed again in PBEsol, in our DFT code, with steps from PET-MAD (96 atoms): 512 s on 8 vCPUs (AMD EPYC 9755).", "PBEsol single points in our DFT code, with a search for lower electronic states (96 atoms): 209 s on 8 vCPUs (AMD EPYC 9755).", "the phases, bands and saddle relaxed again in LDA, in our DFT code, with steps from PET-MAD (96 atoms): 424 s on 8 vCPUs (AMD EPYC 9755).", "LDA single points in our DFT code, with a search for lower electronic states (96 atoms): 221 s on 8 vCPUs (AMD EPYC 9755).", "HSE06 single points in our DFT code, with a search for lower electronic states (96 atoms): 58 s on one H100.", "r²SCAN+rVV10 single points in our DFT code, with a search for lower electronic states and Berry phases (96 atoms): 285 s on 8 vCPUs (AMD EPYC 9755).", "r²SCAN single points in our DFT code, with a search for lower electronic states and Berry phases (96 atoms): 211 s on 8 vCPUs (AMD EPYC 9755).", "PBEsol single points in our DFT code, with a search for lower electronic states and Berry phases (96 atoms): 146 s on 8 vCPUs (AMD EPYC 9755).", "LDA single points in our DFT code, with a search for lower electronic states and Berry phases (96 atoms): 134 s on 8 vCPUs (AMD EPYC 9755)."]}